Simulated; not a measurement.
{"title": "A matched pair for the selective deposition of HfO₂: Hf(NMe₂)₄, with PhSH as the inhibitor, on Ru(0001) and on HfO₂", "precursor": "Hf(NMe₂)₄ [tetrakis(dimethylamido)hafnium]", "inhibitor": "PhSH [benzenethiol]", "co-reactant": "H₂O [water]", "series": ["Selective deposition: Hf(NMe₂)₄ [tetrakis(dimethylamido)hafnium], after each inhibitor, on two surfaces. The first is bare Ru(0001), and the second is amorphous HfO₂ with 6.7 OH per nm²"], "method": "Plane-wave PAW DFT, on periodic slabs. Learned potentials quenched any glass and proposed the poses and paths, and r²SCAN+rVV10 refined the lowest, so it gives the structures, bond lengths and charges. The other functionals' energies are single points on those structures, with hybrids only where the slab has a gap. A lower pose or path may exist, and only a few sorts of first reaction were searched. On a layer those were up to three sorts at what is left of the surface, and one attack on the inhibitor.", "known_errors": "Such calculations failed our test of whether they predict a measured selectivity. A kinetic rule, which we fixed beforehand, turned their energies into a call of growth on one surface, on the other, or with no selectivity. It was right for 22 of 50 published cases (44%), where always saying “no selectivity” is right for 25. Of the 25 selective cases it got 6 and had 3 backwards, and it called 9 of the other 25 selective. Where all the functionals agreed it was right for 19 of 38. On 24 further cases it got 11, as does that same guess. This tests the slabs, the energies and that rule together, and says nothing of any one energy's accuracy. The simpler comparisons of rates that are given here weren't tested themselves, and neither they nor the methods' agreement should be read as a forecast of whether or where a film grows. Each surface is one small, ideal patch, which is taken to stay as it is. A rate is that of the most reactive site that was found, however scarce, so a face with few such sites can seem as reactive as one with many. Steps, grain boundaries, dirt, later reactions, the precursor's decomposition in the gas and the growth of nuclei are left out, so a ratio of first steps' rates isn't a film's selectivity. This method's transition states missed our check against measurements: r²SCAN+rVV10 put 18 of 19, mostly of small molecules on silicon and metals, lower against the gas than experiments do, and was off by 0.38 eV on average (76% of their mean size, or 3.7 decades in a rate at 250 °C), and rev-vdW-DF2 by 0.30 eV (59%). A second check judged r²SCAN+rVV10's mean errors by pass marks that we fixed beforehand. Its measurements are mostly of small molecules, and its desorptions mostly of weakly bound ones, near 200 K. The 55 free-energy barriers to desorption from metals were 22% off, mostly too high, which passes, but is no better than guessing one value for all (rev-vdW-DF2 was 30% off, mostly too low, and misses). Without Au and Ag r²SCAN+rVV10's error is 32%, which would miss. The 31 on bare oxides and graphite were 18% off, which passes (rev-vdW-DF2 was 29% off, and misses). The 20 prefactors of desorption were 1.5 decades off, mostly too high, which only just passes, but is no better than guessing one value for all. The 16 free-energy barriers to a first reaction on metals were 26% off, mostly too low, which misses (rev-vdW-DF2 was 26% off, mostly too low, and misses). The 14 free-energy barriers to a layer's decomposition on metals were 51% off, mostly too high, which misses, and is no better than guessing one value for all (rev-vdW-DF2 was 50% off, and misses). The worst was four times too high, in a perfect layer that left its fragments no free site, and 3 more layers gave no value. The 10 chances that a precursor reacts at a collision were 4.2 decades off, too high in 8, which misses, and is no better than guessing one value for all (rev-vdW-DF2 was 4.0 decades off, too high in 8, and misses). About half of those references are our estimates from the dose that saturates a face, whereas the calculation is for its best site. The 12 chances that H₂ or CH₄ reacts at a collision with a metal were 1.6 decades off, too high in 12, which passes (rev-vdW-DF2 was 1.0 decades off, too high in 10, and passes). The 43 full layers' densities were 27% off, which misses. On metals the outcome was right for 42 of 43 molecules that react on heating, and 18 of 27 that leave whole, which misses. Another 5 of its slowest cases hadn't ended. No rate was checked for a precursor of Mo, Ru or Hf, on a native oxide, or for any precursor on a layer.", "definitions": "Energies are electronic ones, in eV, with no zero-point term. A binding energy, a top and a reaction energy count from the surface and the molecule apart, and are negative where they lie lower. A reaction's top is its highest saddle, or what stands in for one, and its products may lie higher still. Its barrier is that top above the whole molecule's bound state, as it's given. No barrier was searched between that state and the gas or a path's start, so the desorption barrier is taken as the binding's size. A reaction's values are those of the site where its path was followed, and its product may lie lower at another. A table of the fastest reaction's rates takes each method's own fastest at each temperature. But on a layer each reaction's way in from the gas was followed too, and gives the top where it's the harder step. A layer's loss counts from the intact layer, with any co-reactant apart. It's that of one of the better-held molecules, so a weaker one may go sooner, and the last ones later. A method that has no value for it is given r²SCAN+rVV10's in the fates. Those and the uptakes are a freshly dosed layer's, before any co-reactant. A star marks what is bound to the surface, and ·H a molecule or ligand that has taken up a hydrogen.", "rates": {"about": "Rates are by transition-state theory, from each named method's energies on r²SCAN+rVV10's structures, with a value for each temperature. The spread is the range of the methods' logarithms. rev-vdW-DF2 and optB88-vdW are close kin, so their agreement shows little. Gases are ideal, with their translation, rigid rotation, symmetry number and spin. Calculated vibrations are r²SCAN+rVV10's harmonic ones, of the whole molecule and of the surface's light atoms that it engages. A small imaginary one counts as real, and any under 50 cm⁻¹ is raised to that. Estimated vibrations come from a rule of ours, which turns a gas's rigid motions into soft vibrations and is fitted to calculated ones, so their prefactors are only typical ones. On 919 calculated states, most of them outside that fit, it misses the free energy's thermal part by 12% on average (about 13-fold in a rate at 280 °C), and by far more with bulky ligands, so it's shifted to match a like calculated state where there is one. For a bulky precursor that is bonded or reacting on an insulator's layer, that shift instead comes from fits of ours to how tightly its structure is held, made on about 4,000 calculated states. With each face left out in turn, they miss those states' thermal part by 5% on average (about threefold in a rate at 250 °C). They're less sure in the most crowded states, and at a top that is no saddle. On a conductor's layer the same fits are used, and are less sure, since they were made on insulators. They're corrected there by half of their mean miss on the clean face, for that precursor or else for others. Every site is taken to cover 0.2 nm², to match the calculated one, to ignore its neighbours and to trap each molecule that strikes it while it's empty. Desorption follows from that by detailed balance. “At once” marks a constant over kT/h, about 10¹³ s⁻¹, where this theory fails and no spread is given. A reaction's rate is how fast an unreacted site is converted for good, if that were its only reaction. A product can fall back until its by-product leaves, or until a further step uses it up, which is assumed to take a second. Only the time that a site spends unreacted is counted, so a rate can exceed that step's. A layer's group that leaves as a molecule counts as lost only once it's in the gas. An H atom that splits off an arriving molecule on a metal is assumed not to return. The rate includes the wait for a molecule, so it can't exceed the collisions, and methods that all reach that limit may still differ on the barrier. Tunnelling, other conformers and a weakly bound molecule's free gliding are left out, so the spread isn't the whole error. These are single steps on an ideal face, and not rates of growth.", "celsius": [150, 250, 350], "pressures_Pa": {"precursor": 10, "inhibitor": 100, "co-reactant": 100}}, "surfaces": {"Ru(0001)": {"is": "bare Ru(0001)", "work_function_eV": {"r²SCAN+rVV10": 5.15}}, "HfO₂": {"is": "amorphous HfO₂ with 6.7 OH per nm²", "note": "This is one patch of 1.2 nm² of one glass, whose sites differ from each other and from other patches'.", "slab's_band_edges_from_the_vacuum_eV": {"r²SCAN+rVV10": {"highest_filled": -5.69, "lowest_empty": -1.4}, "HSE06-D3(BJ)": {"highest_filled": -6.39, "lowest_empty": -1.07}}}}, "precursor_on_the_clean_surfaces": {"Ru(0001)": {"cell": "1.01 nm², 64 atoms before the gas, 3×3 k-points and 510 eV", "doubts": ["Some of these results are doubtful; see the notes after them."], "whole_molecule": {"held_by": "3 bonds between its Hf and the face's Ru and 3 bonds between its N and the face's Ru", "shortest_distances_Å": {"its Hf to the face's Ru": 2.85, "its N to the face's Ru": 2.22}, "its_most_stretched_bond": "Hf–N, by 5%", "bader_charge_of_the_bound_molecule_e": 0.01, "binding_energy_eV": {"r²SCAN+rVV10": -4.0, "rev-vdW-DF2": -3.24, "optB88-vdW": -3.21, "spread": "0.79 eV (20%)"}, "vibrations": "calculated", "desorption": {"log10_rate_constant_per_second": {"r²SCAN+rVV10": [-23.9, -14.8, -8.6], "rev-vdW-DF2": [-14.8, -7.4, -2.5], "optB88-vdW": [-14.5, -7.2, -2.3], "spread": [9.4, 7.6, 6.3]}}}, "fastest_reaction_by_r²SCAN+rVV10_at_250_C": {"equation": "Hf(NMe₂)₄ → C₈H₂₃HfN₄* + H*, by C–H scission", "doubts": ["Some of these results are doubtful; see the notes after them."], "sort": "scission of one of its C–H bonds", "lengths_at_its_top_Å": {"C–H, parting": 1.52}, "bader_charge_of_the_gas's_atoms_at_its_end_e": -0.48, "reaction_energy_eV": {"r²SCAN+rVV10": -4.51, "rev-vdW-DF2": -3.7, "optB88-vdW": -3.55, "spread": "0.96 eV (21%)"}, "vibrations": "calculated", "notes_on_the_results": {"doubts": ["On its path the molecule comes near its periodic image, so the values include that contact."]}}, "other_reactions": [{"equation": "Hf(NMe₂)₄ → Hf(NMe₂)₃* + NMe₂*", "doubts": ["Some of these results are doubtful; see the notes after them."], "r²SCAN+rVV10": {"reaction_energy_eV": -3.94}, "notes_on_the_results": {"doubts": ["At 250 °C its product mostly falls back.", "On its path the molecule comes near its periodic image, so the values include that contact."]}}], "notes_on_the_results": {"doubts": ["The bound molecule comes within 2.8 Å of its periodic image, so its energy includes that contact."]}}, "HfO₂": {"cell": "1.19 nm², 105 atoms before the gas, 1×1 k-points and 540 eV", "doubts": ["Some of these results are doubtful; see the notes after them."], "whole_molecule": {"held_by": "1 bond between its Hf and the face's O, 1 bond between its N and the face's Hf and 1 hydrogen bond between its N and the face's H", "shortest_distances_Å": {"its Hf to the face's O": 2.13, "its N to the face's Hf": 2.33, "its N to the face's H": 1.88}, "its_most_stretched_bond": "Hf–N, by 11%", "bader_charge_of_the_bound_molecule_e": 0.07, "binding_energy_eV": {"r²SCAN+rVV10": -2.19, "rev-vdW-DF2": -1.83, "optB88-vdW": -2.14, "HSE06-D3(BJ)": -2.18, "ωB97M-V": -2.24, "spread": "0.41 eV (19%)"}, "vibrations": "calculated", "desorption": {"log10_rate_constant_per_second": {"r²SCAN+rVV10": [-2.5, 2.2, 5.5], "rev-vdW-DF2": [1.7, 5.7, 8.3], "optB88-vdW": [-1.9, 2.7, 5.9], "HSE06-D3(BJ)": [-2.4, 2.3, 5.5], "ωB97M-V": [-3.2, 1.7, 5.0], "spread": [4.9, 4.0, 3.3]}}}, "fastest_reaction_by_r²SCAN+rVV10_at_250_C": {"equation": "O–H* + Hf(NMe₂)₄ → O–Hf(NMe₂)₃* + HNMe₂", "doubts": ["Some of these results are doubtful; see the notes after them."], "sort": "exchange of its NMe₂ with the face's O–H", "lengths_at_its_top_Å": {"O–H, parting": 1.1, "H–N, forming": 1.5, "Hf–O, forming": 2.56}, "desorption_barrier_of_the_by_product_eV": {"r²SCAN+rVV10": 1.08, "rev-vdW-DF2": 0.94, "optB88-vdW": 1.08, "HSE06-D3(BJ)": 0.92, "ωB97M-V": 1.17, "spread": "0.25 eV (23%)"}, "vibrations": "calculated and estimated", "notes_on_the_results": {"doubts": ["Another proposed path, which might be lower, came to nothing in DFT."]}}, "other_reactions": [{"equation": "Hf(NMe₂)₄ → HfC₈H₂₄N₄(H)*, with what it took from the face in brackets", "no_result": "DFT followed it, but its top, its product or its rate was unsound, so its values are left out. As calculated it wasn't clearly faster than those that are given, though it might be."}, {"equation": "Hf(NMe₂)₄ → Hf(NMe₂)₃* + NMe₂*", "no_result": "DFT followed it, but its top, its product or its rate was unsound, so its values are left out. As calculated it wasn't clearly faster than those that are given, though it might be."}], "notes_on_the_results": {"doubts": ["The face has rearranged under the bound molecule, in that 1 of its Hf–O bonds parted. The binding includes that, and no barrier to it was searched for."]}}}, "inhibitor_on_the_clean_surfaces": {"Ru(0001)": {"cell": "1.01 nm², 64 atoms before the gas, 3×3 k-points and 510 eV", "whole_molecule": {"held_by": "3 bonds between its S and the face's Ru and 5 bonds between its C and the face's Ru", "shortest_distances_Å": {"its S to the face's Ru": 2.35, "its C to the face's Ru": 2.12}, "its_most_stretched_bond": "C–C, by 4%", "bader_charge_of_the_bound_molecule_e": -0.58, "binding_energy_eV": {"r²SCAN+rVV10": -3.65, "rev-vdW-DF2": -3.16, "optB88-vdW": -2.77, "spread": "0.88 eV (24%)"}, "vibrations": "calculated", "desorption": {"log10_prefactor_per_second_at_250_C": 19.5, "log10_rate_constant_per_second": {"r²SCAN+rVV10": [-24.2, -15.9, -10.2], "rev-vdW-DF2": [-18.5, -11.2, -6.3], "optB88-vdW": [-13.8, -7.4, -3.1], "spread": [10.4, 8.5, 7.1]}}}, "fastest_reaction_by_r²SCAN+rVV10_at_250_C": {"equation": "PhSH → SPh* + H*, by S–H scission", "doubts": ["Some of these results are doubtful; see the notes after them."], "sort": "scission of its S–H bond", "lengths_at_its_top_Å": {"S–H, parting": 1.39}, "bader_charge_of_the_gas's_atoms_at_its_end_e": -0.97, "reaction_energy_eV": {"r²SCAN+rVV10": -5.01, "optB88-vdW": -4.16}, "vibrations": "calculated", "log10_prefactor_per_second_at_250_C": 12.5, "notes_on_the_results": {"doubts": ["Its saddle is very loose, or another motion's.", "Its reaction energy is that of a lower form of the product, to which no way was calculated."]}}, "other_reactions": [{"equation": "PhSH → S* + C₆H₅* + H*, in which further bonds part too", "r²SCAN+rVV10": {"reaction_energy_eV": -5.66}, "notes_on_the_results": {"doubts": ["Bonds other than its own changed too, and the energies include that."]}}]}, "HfO₂": {"cell": "1.19 nm², 105 atoms before the gas, 1×1 k-points and 540 eV", "whole_molecule": {"held_by": "1 bond between its S and the face's Hf", "shortest_distances_Å": {"its S to the face's Hf": 3.02}, "bader_charge_of_the_bound_molecule_e": 0.05, "binding_energy_eV": {"r²SCAN+rVV10": -1.06, "rev-vdW-DF2": -0.89, "optB88-vdW": -1.11, "HSE06-D3(BJ)": -1.26, "ωB97M-V": -1.1, "spread": "0.37 eV (35%)"}, "vibrations": "calculated", "desorption": {"log10_prefactor_per_second_at_250_C": 17.6, "log10_rate_constant_per_second": {"r²SCAN+rVV10": [6.3, 8.5, 9.9], "rev-vdW-DF2": [8.3, 10.1, 11.3], "optB88-vdW": [5.6, 7.9, 9.5], "HSE06-D3(BJ)": [3.9, 6.5, 8.3], "ωB97M-V": [5.9, 8.1, 9.6], "spread": [3.6, 3.0]}}}, "fastest_reaction_by_r²SCAN+rVV10_at_250_C": {"equation": "OH* + PhSH → SPh* + H₂O (one of its paths)", "sort": "condensation of its S–H with the face's O–H group", "lengths_at_its_top_Å": {"S–H, parting": 1.6, "H–O, forming": 1.29, "Hf–S, forming": 3.4}, "desorption_barrier_of_the_by_product_eV": {"rev-vdW-DF2": 0.61, "optB88-vdW": 0.64, "HSE06-D3(BJ)": 0.61, "ωB97M-V": 0.58}, "vibrations": "calculated", "log10_prefactor_per_second_at_250_C": 12.6}, "other_reactions": [{"equation": "PhSH → SPh* + H*, by S–H scission", "r²SCAN+rVV10": {"reaction_energy_eV": -1.02}, "notes_on_the_results": {"doubts": ["At 250 °C its product mostly falls back."]}}, {"equation": "OH* + PhSH → SPh* + H₂O (one of its paths)", "doubts": ["Its top is the highest structure on the lowest way through all that DFT's search calculated, and may be no true saddle.", "Some of these results are doubtful; see the notes after them."], "notes_on_the_results": {"doubts": ["At 250 °C its product mostly falls back.", "Its rate has the by-product leave before the product takes its settled form. If the two go together, the reaction may last more readily than its rate says, by up to 2.2 decades in r²SCAN+rVV10 at 250 °C."]}}]}}, "inhibitor_layers": {"Ru(0001)": {"form": "a layer of C₆H₅S from PhSH, held by S–Ru and C–Ru bonds (PhSH → C₆H₅S* + ½ H₂)", "molecules_in_the_cell": 3, "molecules_per_nm2": 1.9, "height_Å": 2.6, "bonds_to_the_face": {"S–Ru": {"for_each_molecule": 3.0, "mean_Å": 2.54}, "C–Ru": {"for_each_molecule": 5.7, "mean_Å": 2.32}}, "share_of_the_face_hidden_from_above": 0.79, "widest_opening_with_one_missing_Å": 7.2, "energy_of_adding_the_first_eV": {"r²SCAN+rVV10": -4.57, "rev-vdW-DF2": -4.14, "optB88-vdW": -3.82, "spread": "0.75 eV (16%)"}, "loss_by_H₂O": {"equation": "C₆H₅S* + H₂O → PhSH + OH*", "doubts": ["Some of these results are doubtful; see the notes after them."], "note": "In r²SCAN+rVV10 its top is crossed far faster than this, and the rate is set by the escape of what leaves.", "reaction_energy_with_the_by_product_adsorbed_eV": {"r²SCAN+rVV10": 0.67, "rev-vdW-DF2": 0.7, "optB88-vdW": 0.58, "spread": "0.12 eV (18%)"}, "reaction_energy_with_the_by_product_in_the_gas_eV": {"r²SCAN+rVV10": 3.87, "rev-vdW-DF2": 3.53, "optB88-vdW": 3.15, "spread": "0.72 eV (19%)"}, "the_same_with_the_product_settled_to_a_lower_form_which_the_rates_do_not_use_eV": {"r²SCAN+rVV10": 3.72, "rev-vdW-DF2": 3.42, "optB88-vdW": 3.06, "spread": "0.66 eV (18%)"}, "vibrations": "calculated", "notes_on_the_results": {"doubts": ["The layer is crowded, in that its weakest molecule gains 0.4 eV less than a lone one in r²SCAN+rVV10. Any one molecule's loss can relieve that, so a fast loss may only thin the layer."]}}}, "HfO₂": {"form": "a layer of C₆H₅S from PhSH, held by S–Hf bonds, in place of some of the face's OH (PhSH + OH* → C₆H₅S* + H₂O)", "height_Å": 4.6, "bonds_to_the_face": {"S–Hf": {"for_each_molecule": 1.8, "mean_Å": 2.68}}, "share_of_the_face_hidden_from_above": 0.97, "widest_opening_from_above_Å": 0.9, "widest_opening_with_one_missing_Å": 0.9, "face's_protons_left_in_the_cell": {"O–H": 3}, "energy_of_adding_the_first_eV": {"r²SCAN+rVV10": -0.27, "rev-vdW-DF2": -0.2, "optB88-vdW": -0.3, "HSE06-D3(BJ)": -0.56, "ωB97M-V": -0.3, "spread": "0.36 eV (133%)"}, "loss_by_heat": {"equation": "C₆H₅S* + H* → PhSH", "doubts": ["Some of these results are doubtful; see the notes after them."], "note": "In r²SCAN+rVV10 its top is crossed far faster than this, and the rate is set by the escape of what leaves.", "reaction_energy_with_the_by_product_adsorbed_eV": {"r²SCAN+rVV10": 0.23, "rev-vdW-DF2": 0.14, "optB88-vdW": 0.13, "HSE06-D3(BJ)": 0.32, "ωB97M-V": 0.29, "spread": "0.19 eV (83%)"}, "reaction_energy_with_the_by_product_in_the_gas_eV": {"r²SCAN+rVV10": 1.46, "rev-vdW-DF2": 1.24, "optB88-vdW": 1.48, "HSE06-D3(BJ)": 1.68, "ωB97M-V": 1.69, "spread": "0.45 eV (31%)"}, "vibrations": "calculated", "log10_rate_per_molecule_per_second": {"r²SCAN+rVV10": [2.9, 5.8, 7.8], "rev-vdW-DF2": [5.5, 7.9, 9.4], "optB88-vdW": [2.6, 5.5, 7.5], "HSE06-D3(BJ)": [0.2, 3.7, 6.0], "ωB97M-V": [0.1, 3.6, 6.0], "spread": [5.4, 4.3, 3.4]}, "notes_on_the_results": {"doubts": ["The layer is crowded, in that its weakest molecule gains 0.7 eV less than a lone one in r²SCAN+rVV10. Any one molecule's loss can relieve that, so a fast loss may only thin the layer."]}}, "loss_by_H₂O": {"equation": "C₆H₅S* + H₂O → PhSH + OH*", "doubts": ["Where a top has no imaginary vibration, its softest one is taken as the reaction's.", "Some of these results are doubtful; see the notes after them."], "reaction_energy_with_the_by_product_in_the_gas_eV": {"r²SCAN+rVV10": 0.03, "rev-vdW-DF2": 0.0, "optB88-vdW": 0.16, "HSE06-D3(BJ)": 0.42, "ωB97M-V": 0.14, "spread": "0.42 eV"}, "vibrations": "calculated", "notes_on_the_results": {"doubts": ["A stretch of its way has no located saddle, and a higher one may lie there.", "Its top has no imaginary vibration among the atoms that were moved, so it's very flat, or needs more of the face to move.", "The layer is crowded, in that its weakest molecule gains 0.7 eV less than a lone one in r²SCAN+rVV10. Any one molecule's loss can relieve that, so a fast loss may only thin the layer."]}}, "notes_on_the_results": {"doubts": ["At 200 °C, with the inhibitor at 100 Pa and what it gives off at 0.1 Pa, this layer's free energy is about 0.4 eV a cell above that of a layer of 3 molecules, by r²SCAN+rVV10 and a lone molecule's thermal terms. So it would fill only with more of the inhibitor, or less of that gas."]}}}, "precursor_on_a_full_layer": {"Ru(0001)": {"cell": "1.57 nm², with 136 atoms in the slab and its layer, 2×2 k-points and a cutoff of 510 eV", "whole_molecule": {"held_by": "no bond or hydrogen bond, going by distances", "shortest_distances_Å": {"its Hf to an inhibitor's S": 3.56}, "height_of_its_Hf_above_the_undisturbed_layer's_highest_heavy_atom_Å": 3.4, "bader_charge_of_the_bound_molecule_e": 0.0, "binding_energy_eV": {"r²SCAN+rVV10": -0.9, "rev-vdW-DF2": -0.73, "optB88-vdW": -1.01, "spread": "0.28 eV (31%)"}, "vibrations": "estimated", "desorption": {"log10_prefactor_per_second_at_250_C": 19.1, "log10_rate_constant_per_second": {"r²SCAN+rVV10": [9.7, 11.5, 12.7], "rev-vdW-DF2": [11.8, "at once", "at once"], "optB88-vdW": [8.4, 10.4, 11.8], "spread": [3.4, null, null]}}}, "fastest_reaction_by_r²SCAN+rVV10_at_250_C": {"equation": "Hf(NMe₂)₄ → C₈H₂₃HfN₄* + H*, by C–H scission", "doubts": ["Some of these results are doubtful; see the notes after them."], "sort": "scission of one of its C–H bonds", "lengths_at_its_top_Å": {"C–H, parting": 2.21}, "reaction_energy_eV": {"r²SCAN+rVV10": -0.44, "rev-vdW-DF2": -0.24, "optB88-vdW": -0.5, "spread": "0.26 eV (59%)"}, "vibrations": "estimated", "log10_prefactor_per_second_at_250_C": 11.7, "notes_on_the_results": {"doubts": ["By r²SCAN+rVV10 at 250 °C its H could return within a second, so its rate holds only if that H is carried off.", "The search moved inhibitors by up to 1.7 Å across the face, and the energies include that. No barrier to those moves was calculated, so the layer may block more than this shows."]}}, "other_reactions": [{"equation": "Hf(NMe₂)₄ → Hf(NMe₂)₃* + NMe₂*", "doubts": ["Some of these results are doubtful; see the notes after them."], "r²SCAN+rVV10": {"reaction_energy_eV": -0.08}, "notes_on_the_results": {"doubts": ["At 250 °C its product mostly falls back.", "Its saddle wasn't followed down to the reactants and the products.", "The search moved inhibitors by up to 2.1 Å across the face, and the energies include that. No barrier to those moves was calculated, so the layer may block more than this shows."]}}]}, "HfO₂": {"note": "These take the layer as given, though r²SCAN+rVV10 doesn't show it to stay at 150 or 250 or 350 °C.", "cell": "1.19 nm², with 155 atoms in the slab and its layer, 1×1 k-points and a cutoff of 540 eV", "not_searched": ["The clean face's reaction Hf(NMe₂)₄ → Hf(NMe₂)₃* + NMe₂* wasn't searched here."], "whole_molecule": {"held_by": "no bond or hydrogen bond, going by distances", "shortest_distances_Å": {"its H to an inhibitor's H": 2.09}, "height_of_its_Hf_above_the_undisturbed_layer's_highest_heavy_atom_Å": 2.7, "bader_charge_of_the_bound_molecule_e": 0.02, "binding_energy_eV": {"r²SCAN+rVV10": -0.75, "rev-vdW-DF2": -0.69, "optB88-vdW": -1.0, "HSE06-D3(BJ)": -0.83, "ωB97M-V": -0.83, "spread": "0.31 eV (41%)"}, "vibrations": "estimated", "desorption": {"log10_prefactor_per_second_at_250_C": 19.1, "log10_rate_constant_per_second": {"r²SCAN+rVV10": [11.5, 13.0, "at once"], "rev-vdW-DF2": [12.2, "at once", "at once"], "optB88-vdW": [8.5, 10.5, 11.9], "HSE06-D3(BJ)": [10.6, 12.2, "at once"], "ωB97M-V": [10.5, 12.2, "at once"], "spread": [3.7, null, null]}}}, "other_reactions": [{"equation": "Hf(NMe₂)₄ → HfC₈H₂₄N₄(H)*, with what it took from the face in brackets", "doubts": ["Some of these results are doubtful; see the notes after them."], "r²SCAN+rVV10": {"reaction_energy_eV": -0.19}, "notes_on_the_results": {"doubts": ["Its saddle wasn't followed down to the reactants and the products.", "Its product has a HfC₈H₂₅N₄ with no bond to the face or the layer. Whether that would stay wasn't calculated.", "Other bonds changed too, or an inhibitor was pushed up, and the energies include that."]}}]}}, "precursor_on_a_layer_with_one_molecule_missing": {"Ru(0001)": {"cell": "1.57 nm², with 124 atoms in the slab and its layer, 2×2 k-points and a cutoff of 510 eV", "doubts": ["Some of these results are doubtful; see the notes after them."], "not_searched": ["No further reaction was searched, since in the learned potential the precursor reacts freely with the face itself."], "whole_molecule": {"held_by": "bonding of its Hf to the face's Ru and bonding of its N to the face's Ru", "shortest_distances_Å": {"its Hf to the face's Ru": 2.82}, "height_of_its_Hf_above_the_undisturbed_layer's_highest_heavy_atom_Å": 0.3, "bader_charge_of_the_bound_molecule_e": 0.04, "binding_energy_eV": {"r²SCAN+rVV10": -2.86, "rev-vdW-DF2": -2.14, "optB88-vdW": -2.22, "spread": "0.72 eV (25%)"}, "vibrations": "estimated", "desorption": {"log10_prefactor_per_second_at_250_C": 24.6, "log10_rate_constant_per_second": {"r²SCAN+rVV10": [-8.7, -2.3, 2.0], "rev-vdW-DF2": [-0.2, 4.6, 7.8], "optB88-vdW": [-1.2, 3.8, 7.1], "spread": [8.5, 6.9, 5.8]}}}, "fastest_reaction_by_r²SCAN+rVV10_at_250_C": {"equation": "Hf(NMe₂)₄ → C₈H₂₃HfN₄* + H*, by C–H scission", "doubts": ["Some of these results are doubtful; see the notes after them."], "sort": "scission of one of its C–H bonds", "lengths_at_its_top_Å": {"C–H, parting": 1.49}, "reaction_energy_eV": {"r²SCAN+rVV10": -3.13, "rev-vdW-DF2": -2.41, "optB88-vdW": -2.36, "spread": "0.77 eV (25%)"}, "vibrations": "estimated", "log10_prefactor_per_second_at_250_C": 13.2, "notes_on_the_results": {"doubts": ["By r²SCAN+rVV10 at 250 °C its H could return within a second, so its rate holds only if that H is carried off."]}}, "notes_on_the_results": {"doubts": ["The search moved inhibitors by up to 1.8 Å across the face, and the energies include that. No barrier to those moves was calculated, so the layer may block more than this shows."]}}}, "comparison": {"about": "These are calculated steps on ideal slabs, and no forecast of whether or where a film grows, even where the methods agree. A rule that we built on such steps called 22 of 50 published cases of selective deposition rightly (44%), where always saying “no selectivity” gets 25. What follows comes from the same states as the rates above. The precursor's uptake is how often an empty site gains it for at least a second. Where the bound molecule stays that long, every collision is assumed to count, less any that a calculated saddle before that state turns back. Otherwise it's the collisions times the chance of its likeliest reaction that leaves its central atom there. It has a range where a product can fall back or carry that atom off, or where the whole molecule, if it ignored its neighbours, would fill most sites but leaves within a second, as the further step that uses that state up takes a second or no time. Where r²SCAN+rVV10 has a by-product leave within that second, its calculated exit is the further step, and gives no range. By our own criterion the inhibitor stays where a lone molecule takes the layer's form within 100 s at 100 Pa, and then can't return to the gas within a second. A form that loses an H to a metal, or an acidic one to a bare metallic nitride's N or a metal's adsorbed O (whose hop to the metal is assumed), stays instead unless it's over 0.2 eV uphill in free energy, with that H adsorbed or gone as H₂ at 0.1 Pa, and always where we lack the H's energy. The layer is then taken to be complete, unless heat removes one of its molecules, or takes one over the top of a scission on a metal (other than a β hydrogen's), within a second, which may only thin it, and the precursor then has no rate. Nor has it where a form that wouldn't last crosses such a top, or loses one of two fragments other than H, sooner than it returns to the gas. Otherwise, where no form stays the surface is taken to be clean, though a few molecules may still break there, and where only another form does, whose layer wasn't calculated, the precursor has no rate. A layer is full by our own cut-off on what a further molecule gains, and a missing molecule's site is as it was before the inhibitor came. Further bonds, cross-links and reactions of a molecule's leftover ligands are left out, and only a few sorts of loss were searched. A form that has given off a by-product is assumed not to return, though on a hydroxylated oxide it might, by taking a neighbouring OH's proton.", "the_inhibitor's_fate": {"Ru(0001)": {"note": "These leave out its decomposition, which has no calculated rate.", "r²SCAN+rVV10": ["stays unless it decomposes", "stays unless it decomposes", "stays unless it decomposes"], "rev-vdW-DF2": ["stays unless it decomposes", "stays unless it decomposes", "stays unless it decomposes"], "optB88-vdW": ["stays unless it decomposes", "stays unless it decomposes", "stays unless it decomposes"]}, "HfO₂": {"r²SCAN+rVV10": ["thins or decomposes", "thins or decomposes", "thins or decomposes"], "rev-vdW-DF2": ["thins or decomposes", "thins or decomposes", "thins or decomposes"], "optB88-vdW": ["thins or decomposes", "thins or decomposes", "thins or decomposes"], "HSE06-D3(BJ)": ["thins or decomposes", "thins or decomposes", "thins or decomposes"], "ωB97M-V": ["thins or decomposes", "thins or decomposes", "thins or decomposes"]}}, "log10_of_the_precursor's_uptake_on_Ru(0001)_over_that_on_HfO₂": {"without the inhibitor": {"r²SCAN+rVV10": [0.0, 0.0, 0.0], "rev-vdW-DF2": [0.0, 0.0, 0.2], "optB88-vdW": [0.0, 0.0, 0.0], "spread": [0.0, 0.0, 0.2]}}, "at_250_C": {"the inhibitor": "By r²SCAN+rVV10, on Ru(0001) the inhibitor stays unless it decomposes, and on HfO₂ it thins or decomposes. On Ru(0001) one more molecule would still lower the free energy, by about 1.4 eV, so a real layer is probably denser, and may block better. On Ru(0001) no rate is given for the layer's loss by heat. On HfO₂ heat removes a better-held molecule of the layer in about 10^-6 s (C₆H₅S* + H* → PhSH, +1.5 eV), which may only thin it, as it's crowded. What that leaves can differ from the calculated gap. On HfO₂ H₂O removes a better-held molecule of the layer in very roughly 10^1 s (C₆H₅S* + H₂O → PhSH + OH*, +0.0 eV), which may only thin it, as it's crowded. What that leaves can differ from the calculated gap.", "without the inhibitor": "By r²SCAN+rVV10, on Ru(0001) the precursor binds by 4.0 eV and stays, and is assumed to be taken up at every collision, which is an upper limit, as any barrier on its way in is left out. On HfO₂ the precursor is taken up by reacting (O–H* + Hf(NMe₂)₄ → O–Hf(NMe₂)₃* + HNMe₂), at about 10^4 s⁻¹. Its calculated uptake is within tenfold on the two by all 3 methods. It's over 1 s⁻¹ on both by all 3 methods."}}, "run_times": {"about": "Measured hours of all the calculations that this pair draws on, most of which other records share. A card is a GPU.", "programs": ["dft", "dft", "PET-MAD-S 1.6.0", "simple-dftd3 1.7"], "r²SCAN+rVV10": {"core_hours": 1984.87}, "rev-vdW-DF2": {"core_hours": 283.01}, "optB88-vdW": {"core_hours": 182.07}, "HSE06-D3(BJ)": {"core_hours": 120.17, "card_hours": 0.25}, "ωB97M-V": {"core_hours": 413.22, "card_hours": 0.52}, "searches, and other runs": {"core_hours": 689.71, "card_hours": 0.4}}}